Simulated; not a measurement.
{"subject": "Segregation of W to the coincidence interface of Mo(110) with N-terminated wurtzite AlN(000-1)", "series": ["Guests at the coincidence interface of Mo(110) with N-terminated wurtzite AlN(000-1), in which the guest changes", "W at the interfaces of Mo (bcc), in which the other material or the faces that meet changes"], "method": "Plane-wave PAW r²SCAN, at a cutoff of 510 eV, with no spin–orbit coupling, zero-point energy or entropy. The periodic cell has 152 sites and one guest for every 0.84 nm² of the interface, 8.2 Å from its images. Its size is fixed, and its second interface, whose atoms are held, is 13.3 Å away across the Mo. The learned potential PET-MAD proposed forms at the interface from 27 starts. r²SCAN relaxed 8 of those forms, mostly the likeliest to be lowest. The perfect crystal, in a cell of 128 sites, was searched likewise. The starts had the guest both on sites and in holes, and an atom that it replaces goes to the perfect crystal. A guest beside a vacancy wasn't tried, and a large one may lie lower there. Nor was it tried on the sites of the AlN or inside that, where it may lie lower. Relaxations ran to 0.015 eV/Å, looser than the program's default, on 5 k-points with a Gaussian smearing of 0.25 eV. Each energy is a single point on 30 k-points, at a smearing of 0.15 eV, with a search for lower electronic states, extrapolated to no smearing. In those the program solves a few k-points and interpolates to the rest, which isn't its default, and the search's trials take a coarser mesh. The other cells' meshes are about as dense. The other methods are such single points on r²SCAN's lowest structures, scaled to their own volume of Mo: PBEsol (480 eV, lengths × 0.9932) and RPBE (480 eV, lengths × 1.008). Neighbours are an element's atoms up to 1.25 times as far as its nearest. A segregation energy is a form's energy less that of the guest's lowest form in the perfect crystal, so a negative one means that the interface binds it. Whether the guest would dissolve or precipitate isn't tested.", "known_errors": "In our tests on 6 cases at interfaces, twice the area moved the lowest segregation energy by 0.04 eV on average (8% of the mean size, and at most 0.11 eV), and the change in the work of separation by 0.07 eV on average (8% of the mean size, and at most 0.18 eV). Harder searches on other potentials found a form over 0.05 eV lower, in the bulk or at the interface, in none of 20 random cases, and on the faces in 4 of 20. None of those tests had a compound wire or SiO2. ", "lab_check": "Too few measurements could be compared to pass or fail our segregation energies at interfaces. Against the only one, a loosely measured enthalpy at Al's interface with Al₂O₃, r²SCAN bound the guest too weakly, by 57% of the measured size.", "clean_interface": {"method": "r²SCAN", "surface_cells_of_wire_and_partner": [6, 5], "angle_between_their_shortest_lattice_vectors_deg": 19.5, "wire_strain_percent": 0, "partner_principal_strains_percent": [1.4, -0.6], "wire_thickness_A": 13.3, "partner_thickness_A": 10.4, "wire_atoms_in_a_full_layer": 12, "wire_atoms_added_at_the_interface": 0, "wires_outer_layers": [{"atoms": 12, "spacing_from_the_partners_first_layer_A": 2.01}], "pairs_across_the_interface": {"Mo-Al": {"shortest_A": 2.73, "within_3.3_A": {"pairs_per_nm2": 21.4, "mean_A": 2.97}}, "Mo-N": {"shortest_A": 2.14, "within_2.7_A": {"pairs_per_nm2": 21.4, "mean_A": 2.39}}}, "work_of_separation_J_m2": 4.03, "work_of_parting_one_layer_within_the_wire_J_m2": 5.54, "found_by": "learned potentials' searches over translations and the number of the wire's atoms, with the lowest forms relaxed in r²SCAN. The orientation and termination were chosen, and the interface was kept sharp."}, "in_the_perfect_crystal": [{"form": "in place of Mo", "r²SCAN": {"site_without_the_guest": {"neighbours": "14 Mo at a mean 2.91 Å", "Voronoi_volume_A3": 15.6}, "guest_to_neighbours_A": {"Mo": [2.73, 2.73, 2.73, 2.73, 2.73, 2.73, 2.73, 2.73, 3.15, 3.15, 3.15, 3.15, 3.15, 3.15]}, "guest_Voronoi_volume_A3": 15.7, "largest_move_of_the_host_A": 0.0, "guest_Bader_charge_e": -0.18, "guest_Hirshfeld_moment_muB": 0.0}, "PBEsol": {"guest_Hirshfeld_moment_muB": 0.0}, "RPBE": {"guest_Hirshfeld_moment_muB": 0.0}}], "at_the_interface": [{"form": "in place of Mo, 3.2 Å from the plane", "such_places_per_nm2": 2.37, "r²SCAN": {"site_without_the_guest": {"neighbours": "14 Mo at a mean 2.90 Å", "Voronoi_volume_A3": 15.4}, "guest_to_neighbours_A": {"Mo": [2.64, 2.68, 2.72, 2.73, 2.73, 2.73, 2.74, 2.77, 3.1, 3.13, 3.15, 3.17, 3.17, 3.18]}, "guest_Voronoi_volume_A3": 15.5, "largest_move_of_the_host_A": 0.01, "guest_Bader_charge_e": -0.12, "guest_Hirshfeld_moment_muB": 0.0, "segregation_energy_eV": -0.01}, "PBEsol": {"guest_Hirshfeld_moment_muB": 0.0}, "RPBE": {"guest_Hirshfeld_moment_muB": 0.0}}, {"form": "in place of Mo, 3.2 Å from the plane", "such_places_per_nm2": 2.37, "r²SCAN": {"site_without_the_guest": {"neighbours": "14 Mo at a mean 2.90 Å", "Voronoi_volume_A3": 15.5}, "guest_to_neighbours_A": {"Mo": [2.66, 2.71, 2.72, 2.72, 2.73, 2.73, 2.73, 2.75, 3.11, 3.14, 3.14, 3.14, 3.17, 3.17]}, "guest_Voronoi_volume_A3": 15.5, "largest_move_of_the_host_A": 0.01, "guest_Bader_charge_e": -0.13, "guest_Hirshfeld_moment_muB": 0.0, "segregation_energy_eV": 0.0}}, {"form": "in place of Mo, 3.2 Å from the plane", "such_places_per_nm2": 2.37, "r²SCAN": {"site_without_the_guest": {"neighbours": "14 Mo at a mean 2.90 Å", "Voronoi_volume_A3": 15.5}, "guest_to_neighbours_A": {"Mo": [2.69, 2.71, 2.72, 2.73, 2.73, 2.73, 2.75, 2.76, 3.05, 3.06, 3.14, 3.14, 3.14, 3.19]}, "guest_Voronoi_volume_A3": 15.5, "largest_move_of_the_host_A": 0.01, "guest_Bader_charge_e": -0.13, "guest_Hirshfeld_moment_muB": 0.0, "segregation_energy_eV": 0.0}}, {"form": "in place of Mo, 3.2 Å from the plane", "such_places_per_nm2": 2.37, "r²SCAN": {"site_without_the_guest": {"neighbours": "14 Mo at a mean 2.90 Å", "Voronoi_volume_A3": 15.5}, "guest_to_neighbours_A": {"Mo": [2.67, 2.71, 2.72, 2.73, 2.73, 2.73, 2.73, 2.74, 3.14, 3.14, 3.14, 3.16, 3.16, 3.18]}, "guest_Voronoi_volume_A3": 15.5, "largest_move_of_the_host_A": 0.02, "guest_Bader_charge_e": -0.18, "guest_Hirshfeld_moment_muB": 0.0, "segregation_energy_eV": 0.01}}, {"form": "in place of Mo, 3.2 Å from the plane", "such_places_per_nm2": 2.37, "r²SCAN": {"site_without_the_guest": {"neighbours": "14 Mo at a mean 2.90 Å", "Voronoi_volume_A3": 15.4}, "guest_to_neighbours_A": {"Mo": [2.62, 2.68, 2.72, 2.73, 2.73, 2.73, 2.75, 2.77, 3.09, 3.1, 3.14, 3.17, 3.17, 3.19]}, "guest_Voronoi_volume_A3": 15.4, "largest_move_of_the_host_A": 0.02, "guest_Bader_charge_e": -0.11, "guest_Hirshfeld_moment_muB": 0.0, "segregation_energy_eV": 0.01}}, {"form": "in place of Mo, 3.2 Å from the plane (the roomiest site)", "such_places_per_nm2": 2.37, "r²SCAN": {"site_without_the_guest": {"neighbours": "14 Mo at a mean 2.90 Å", "Voronoi_volume_A3": 15.6}, "guest_to_neighbours_A": {"Mo": [2.71, 2.72, 2.72, 2.72, 2.73, 2.73, 2.77, 2.77, 3.07, 3.08, 3.14, 3.15, 3.16, 3.18]}, "guest_Voronoi_volume_A3": 15.6, "largest_move_of_the_host_A": 0.01, "guest_Bader_charge_e": -0.16, "guest_Hirshfeld_moment_muB": 0.0, "segregation_energy_eV": 0.01}}, {"form": "in place of Mo, 1.0 Å from the plane (the tightest site)", "such_places_per_nm2": 2.37, "r²SCAN": {"site_without_the_guest": {"neighbours": "2 N at a mean 2.46 Å, 10 Mo at a mean 2.87 Å and 1 Al at a mean 2.76 Å", "Voronoi_volume_A3": 14.7}, "guest_to_neighbours_A": {"N": [2.44, 2.47], "Mo": [2.61, 2.64, 2.67, 2.74, 2.82, 2.83, 3.03, 3.09, 3.11, 3.14], "Al": [2.78]}, "guest_Voronoi_volume_A3": 14.7, "largest_move_of_the_host_A": 0.04, "guest_Bader_charge_e": 0.19, "guest_Hirshfeld_moment_muB": 0.0, "segregation_energy_eV": 0.34}}], "lowest_form": {"segregation_energy_eV": {"r²SCAN": -0.01, "PBEsol": 0.0, "RPBE": 0.0}, "agreement": "In r²SCAN, PBEsol and RPBE the value is within 0.05 eV of zero."}, "cohesion": {"method": "The cell is parted between its two materials by 13 Å of vacuum, with a dipole correction, and relaxed. The change in the work of separation is the guest's energy on the faces less that in its lowest form at the interface (Rice and Wang's measure), so a positive one strengthens it and a negative one embrittles it. This is ideal brittle parting, with no plasticity, and it matters only as far as the guest gathers there. r²SCAN relaxed 4 of the potential's forms on the faces. The two materials stay joined at the cell's second interface.", "lab_check": "This sort missed its lab check, of the sign of a guest's effect on adhesion. With the guest in the lowest form that counted on either face, r²SCAN (in some cases r²SCAN+rVV10) had the right sign in 12 of 13 cases where it lowers a measured adhesion, and in 6 of 11 where it raises one (3 of 11 before we found values on oxides' faces unsound, and stopped counting them). With the guest kept on the wire's face those were 9 of 13 and 9 of 11. Most of the measurements are loose, and a bare face can be far more reactive than a real one.", "doubts": ["Some of these results are doubtful; see the notes after them."], "with_the_guest_on_the_face_of_the_wire": {"form": "in place of Mo, 2.1 Å beneath the outermost plane of the face of Mo", "r²SCAN": {"site_without_the_guest": {"neighbours": "14 Mo at a mean 2.89 Å", "Voronoi_volume_A3": 15.3}, "guest_to_neighbours_A": {"Mo": [2.66, 2.66, 2.73, 2.73, 2.73, 2.73, 2.74, 2.74, 3.08, 3.08, 3.15, 3.15, 3.16, 3.16]}, "guest_Voronoi_volume_A3": 15.4, "largest_move_of_the_host_A": 0.01, "guest_Bader_charge_e": -0.1, "guest_Hirshfeld_moment_muB": 0.0, "change_in_work_function_eV": 0.0, "segregation_energy_eV": 0.01}, "PBEsol": {"guest_Hirshfeld_moment_muB": 0.0}, "RPBE": {"guest_Hirshfeld_moment_muB": 0.0}, "change_in_work_of_separation_eV_per_guest": {"r²SCAN": 0.02, "PBEsol": 0.01, "RPBE": 0.02}}, "with_the_guest_on_the_face_of_the_other_material": {"form": "added, 1.1 Å beyond the outermost plane of the face of AlN", "r²SCAN": {"guest_to_neighbours_A": {"N": [1.84, 1.84, 1.85]}, "largest_move_of_the_host_A": 0.42, "guest_Bader_charge_e": 1.91, "guest_Hirshfeld_moment_muB": 0.86, "change_in_work_function_eV": -0.51}, "PBEsol": {"guest_Hirshfeld_moment_muB": 0.83}, "RPBE": {"guest_Hirshfeld_moment_muB": 0.85}}, "notes_on_the_results": {"doubts": ["In r²SCAN, PBEsol and RPBE, on the faces, the cell without the guest is magnetic, and the guest can change its moments."]}}, "structure": {"about": "The lowest form at the interface, relaxed in r²SCAN, in Å, from the guest outwards. The interface is normal to z.", "cell": [[-2.729, 7.718, 0.0], [-10.914, 0.0, 0.0], [-1.044, -0.661, 23.784]], "atoms": "W 0.00 0.00 0.00; Mo -0.80 -1.28 2.16; Mo 0.94 1.31 2.14; Mo 0.89 -2.57 -0.03; Mo 2.73 -0.03 -0.02; Mo 0.89 1.27 -2.25; Mo -2.73 -0.03 -0.02; Mo -0.96 2.56 -0.03; Mo -0.93 -1.31 -2.26; Mo 1.76 2.55 0.00; Mo -1.90 1.24 2.16; Mo 1.79 -1.30 -2.24; Mo -1.84 1.27 -2.24; Mo 1.86 -1.38 2.17; Mo -1.84 -2.59 -0.04; Mo 3.56 1.24 2.16; N -0.42 -0.92 4.29; Mo -3.60 -1.38 2.17; Mo 3.61 1.27 -2.24; Mo -0.13 -3.87 2.18; Mo -0.02 3.85 -2.24; Mo 3.62 -2.59 -0.04; Mo -0.03 -0.01 -4.48; Mo -3.69 2.55 0.00; Mo -3.67 -1.30 -2.25; N -0.35 2.19 4.04; N 2.31 0.67 4.10; Al 0.51 0.63 4.78; Mo 2.57 -3.89 2.18; Mo -4.52 1.31 2.14; Mo 4.50 2.56 -0.03; N -3.14 0.68 4.10; Mo 2.70 3.84 -2.27; Mo 4.53 -1.31 -2.25; Mo 2.70 -0.01 -4.48; Mo 0.89 -2.59 -4.47; Mo -2.76 3.84 -2.27; Mo -0.93 2.55 -4.49; Mo -4.57 1.27 -2.25; Mo -2.76 -0.01 -4.48; Mo 4.66 -1.27 2.16; Mo -2.89 -3.89 2.17; Al -2.22 -0.90 4.76; N 2.33 -2.46 4.15; Al 0.53 -2.44 4.80; Mo 5.46 0.00 0.00; Mo 1.79 2.56 -4.48; Mo -1.84 -2.59 -4.48; Al -2.19 2.21 4.77; N -3.13 -2.46 4.15; Al 3.24 -0.90 4.76; N -0.36 -3.97 4.30; Al 3.27 2.21 4.77; Mo 3.61 -2.59 -4.48; Mo -3.66 2.56 -4.47; Al -2.16 -3.98 4.81; N 5.03 -0.92 4.29; N 0.54 0.67 6.66; Mo 6.35 -2.57 -0.03; Mo 4.53 2.55 -4.49; Mo -0.94 -1.31 -6.70; Mo 0.87 1.28 -6.73; Al -4.95 0.63 4.78; Mo 5.33 -3.87 2.18; Mo 5.43 -0.01 -4.48; Mo 1.80 -1.29 -6.69; Al 3.30 -3.98 4.81; Mo -5.48 3.85 -2.24; Mo -1.85 1.28 -6.71; N -2.22 -0.89 6.66; N 0.55 -2.43 6.70; Al -0.39 -0.89 7.25; N -2.17 2.18 6.66; N -5.81 2.19 4.03; N 3.24 -0.89 6.66; Al -0.38 2.19 7.29; Al 2.34 0.65 7.27; Mo 3.61 1.28 -6.71; Mo -0.03 3.83 -6.71; Mo -3.65 -1.29 -6.69; N 3.29 2.18 6.66; N 5.09 -3.97 4.30; Al -3.11 0.65 7.27; Al 2.34 -2.43 7.28; Al 5.99 -2.44 4.80; N -2.20 -3.98 6.68; Mo 4.52 -1.31 -6.70; Mo 6.35 -2.59 -4.47; Mo 2.72 3.84 -6.72; Mo -2.74 3.84 -6.72; Mo -4.59 1.28 -6.73; Al -3.12 -2.43 7.28; Al -0.38 -3.99 7.26; N -4.92 0.67 6.66; N 3.26 -3.98 6.68; N -4.91 -2.43 6.70; Mo -0.07 -0.01 -8.86; Al 5.06 -0.89 7.25; N -0.39 -0.88 9.14; Mo 0.93 -2.53 -8.86; Mo 2.67 -0.08 -8.90; Mo -2.79 -0.08 -8.90; Mo 1.79 2.52 -8.88; Mo -0.94 2.59 -8.99; Mo -1.81 -2.61 -8.88; N -0.40 2.20 9.18; N 2.34 0.66 9.16; Mo -5.48 3.83 -6.71; Al -5.84 2.19 7.29; N -3.12 0.66 9.16; Al 5.08 -3.99 7.26; N 2.34 -2.43 9.17; Al 0.54 0.65 9.76; Mo -3.67 2.52 -8.88; Mo 3.65 -2.61 -8.88; N -3.11 -2.43 9.17; N -0.40 -4.00 9.16; Al -2.19 -0.88 9.76; Al 0.52 -2.44 9.74; Al -2.20 2.19 9.78; Al 3.27 -0.88 9.76; Mo 5.38 -0.01 -8.86; Mo 4.52 2.59 -8.99; N 5.06 -0.88 9.14; Al 3.26 2.19 9.78; Al -2.20 -3.97 9.77; Al -4.92 0.65 9.76; Al 3.25 -3.97 9.77; N -5.85 2.20 9.18; Al -4.93 -2.44 9.74; N 5.06 -4.00 9.16; Mo 6.38 -2.53 -8.86; Al 0.70 -0.25 -11.50; N 0.56 0.66 11.64; Al -2.06 1.29 -11.45; Al -2.10 -1.73 -11.51; Al 0.67 2.86 -11.48; N -2.17 -0.88 11.65; N 0.53 -2.45 11.62; Al 0.63 -3.33 -11.49; Al 3.39 1.29 -11.45; N -2.19 2.18 11.70; Al 3.36 -1.73 -11.51; N 3.28 -0.88 11.65; N 3.26 2.18 11.70; N -2.21 -3.97 11.67; N -4.90 0.66 11.64; N 3.25 -3.97 11.67; Al -4.79 2.86 -11.48; N -4.93 -2.45 11.62; Al 6.16 -0.25 -11.50; Al 6.09 -3.33 -11.49"}, "run_times": ["relaxations with the learned potential PET-MAD, which propose the guest's sites, 3 runs (128 to 152 atoms): 122 to 251 s each on 16 vCPUs (AMD EPYC, Intel Xeon).", "r²SCAN relaxation, 14 runs (128 to 152 atoms): 151 to 1,347 s each on 8 vCPUs (AMD EPYC, Intel Xeon).", "r²SCAN single point, with a search for lower electronic states, in the DFT code, 4 runs (128 to 152 atoms): 31 to 108 s each on one H200.", "PBEsol stresses of the perfect crystal, for its lattice, in the DFT code (1 atoms): 5 s on 16 vCPUs (AMD EPYC).", "PBEsol single point, with a search for lower electronic states, in the DFT code, 2 runs (128 atoms): 269 to 322 s each on 16 vCPUs (AMD EPYC).", "RPBE stresses of the perfect crystal, for its lattice, in the DFT code (1 atoms): 4 s on 16 vCPUs (AMD EPYC).", "RPBE single point, with a search for lower electronic states, in the DFT code, 2 runs (128 atoms): 164 to 328 s each on 16 vCPUs (AMD EPYC).", "r²SCAN single point, with a search for lower electronic states, in the DFT code, 9 runs (152 to 153 atoms): 39 to 99 s each on one H100.", "PBEsol single point, with a search for lower electronic states, in the DFT code, 3 runs (152 to 153 atoms): 22 to 68 s each on one H100.", "PBEsol single point, with a search for lower electronic states, in the DFT code, 2 runs (152 atoms): 22 to 72 s each on one H200.", "RPBE single point, with a search for lower electronic states, in the DFT code, 3 runs (152 to 153 atoms): 23 to 91 s each on one H100.", "RPBE single point, with a search for lower electronic states, in the DFT code, 2 runs (152 atoms): 24 to 85 s each on one H200.", "r²SCAN relaxation (152 atoms): 31 s on one H200.", "r²SCAN relaxation, 5 runs (152 to 153 atoms): 28 to 109 s each on one H100."]}